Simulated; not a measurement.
{"formula": "Cr2GaC", "space_group": "R3m", "property": "orbital make-up of the electronic states", "method": {"name": "r²SCAN, with Löwdin's projections of the states", "program": "our DFT code", "known_error": "In our tests on 61 crystals, our DFT code and VASP agreed within 0.05 eV on a centre and 1 point on a share nine times in ten, but another choice of orbitals often changes a share by 10 to 60% of itself, and typically moves a centre by 0.1 eV, or by 0.3 for an early metal's d and 0.7 for a metal's p."}, "notes": ["Our DFT code projects the states on free atoms' orbitals, made orthogonal by Löwdin's method, and our own script averages over energy, so counts and shares are approximate.", "A shell's centre is the mean energy of the middle 80% of its filled states, over all its element's atoms, and its marks are the means around their 10% and 90% points. Its count includes its share of the bonds, so a formally empty shell has one too.", "Energies are from the Fermi level, and states are counted down to −17 eV. A shell may have gaps between its marks, so its centre is a mean and needn't be a level. Weight in a distant band can pull a mark far out, and the centre too.", "Densities of states are of both spins, and are converged to about 5%, except beside narrow peaks and in dips. Those at the Fermi level are averaged over about 0.1 eV, so beside a steep edge they take in its tail.", "The rest of the states lies in shells that aren't named, such as most elements' outer s, or in no orbital, as between the atoms. Most metals' empty p shells aren't projected on, so their neighbours' counts and shares take in part of that weight.", "The remaining notes are on the crystal's structure and ground state.", "r²SCAN puts the magnetic metals Cr, Fe and Co too low in energy beside many of their compounds, so one that has been made can seem unstable, most of all where that element is among its competing phases.", "A non-collinear magnetic order, of which none was calculated, may be lower.", "r²SCAN can give a metal moments that are too large, or that the real one lacks, and can choose the wrong order."], "caution": "The crystal's structure or ground state is in some doubt; see the notes after the results.", "values": {"filled_shells": {"Cr 3d": {"electrons_per_atom": 5.1, "centre_eV": -2.66, "lower_mark_eV": -6.5, "upper_mark_eV": -0.6}, "Ga 4s": {"electrons_per_atom": 1.1, "centre_eV": -6.85, "lower_mark_eV": -10.1, "upper_mark_eV": -2.9}, "Ga 4p": {"electrons_per_atom": 2.2, "centre_eV": -3.99, "lower_mark_eV": null, "upper_mark_eV": -1.5}, "C 2p": {"electrons_per_atom": 3.2, "centre_eV": -4.86, "lower_mark_eV": -6.5, "upper_mark_eV": -2.6}}, "states_at_the_fermi_level_per_eV_per_atom": 0.45, "mean_states_per_eV_per_atom_in_ranges_from_the_fermi_level": {"−1.5 to 0 eV": 0.59, "−0.3 to 0 eV": 0.41, "0 to 0.3 eV": 0.59, "0 to 1.5 eV": 0.67}, "shares_at_the_fermi_level_percent": {"Cr 3d": 85, "C 2p": 6, "Ga 4p": 6, "Ga 4s": 2, "the rest": 2}, "states_at_the_fermi_level_per_eV_per_atom_of_its_element": {"Cr 3d": 0.76, "Ga 4s": 0.027, "Ga 4p": 0.099, "C 2p": 0.1}}, "structure": {"cell": {"a": 2.866, "c": 19.238}, "sites": [["Cr", "3a", 0, 0, 0], ["Cr", "3a", 0, 0, 0.2167], ["Ga", "3a", 0, 0, 0.4415], ["C", "3a", 0, 0, 0.6086]], "relaxed_in": "r²SCAN", "starting_structure": "a calculated one from the Alexandria database"}, "ground_state": {"method": "r²SCAN", "program": "our DFT code", "energy_above_hull_meV_per_atom": 31, "magnetic_order": "antiferromagnetic"}, "notes_on_the_results": {"notes": ["Part of Ga 4p lies far down, among the s bands, which pull its lower mark down to −8.7 eV, so that isn't given as a value.", "Within 1.5 eV of the Fermi level the density of states, per eV and atom and averaged over about 0.1 eV, is highest (0.82) at +1.30 eV. Within 1.5 eV of the Fermi level it is lowest (0.41) at −0.20 eV.", "The remaining notes are on the crystal's structure and ground state.", "The crystal lies 31 meV per atom above another structure of this formula, one from the Materials Project in space group P6_3/mmc.", "In its magnetic order, a distortion strains the crystal by up to 0.7% and shifts atoms by up to 0.04 Å, which is averaged out in the structure that is given."]}, "run_times": {"this_property": ["Our DFT code, r²SCAN single point with density of states (16 atoms, 288 k-points, 1,680-point k-mesh for the density of states, spin-polarised): 4.3 min on 16 vCPUs (AMD EPYC)."]}}